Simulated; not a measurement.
{"material": "Rh on O-terminated diamond(110)", "family": "contacts to diamond", "design": {"semiconductor": "diamond", "face": "(110)", "contact": "Rh", "termination": "O"}, "name": "Rh on O-terminated diamond(110)", "semiconductor": "diamond", "semiconductor_face": "(110)", "contact": "Rh", "contact_structure": "fcc", "contact_space_group": "Fm-3m", "spin": "none, so any magnetic order is left out", "terminating_element": "O", "segregated_element": null, "method": "Periodic cells of alternating semiconductor and contact, each with two interfaces and its own orientation of the contact, which takes the strain. The learned potential PET-MAD chose each cell's endings and arrangement. Our DFT code then relaxed all but the semiconductor's middle in r²SCAN (PAW, 480 eV). A barrier joins r²SCAN's Fermi level to the bulk's HSE06 band edges through the electrostatic potential in that middle, with spin–orbit coupling in the valence edge. It and the interface energy are means of the cell's two interfaces. The interface energy is against the bulk semiconductor and the strained contact, whose strain energy is the learned potential's, at the chemical potentials given, which are in the middle of any range that is left free, and against the pure element for any added atoms. That with no reservoir has each cell at the potentials that favour it least, of those that the two crystals allow. A relaxation has settled once its forces are under 0.12 eV/Å and the next step promises under 0.03 eV, or once they are under 0.35 eV/Å and two steps have gained under 0.03 eV.", "check_against_measurements": {"summary": "This method failed its comparison with measurements on such contacts. Against published hole barriers of 38 contacts on bare or terminated diamond, it was 0.62 eV off (root mean square), and 0.31 eV too high on average. The difference between two contacts or terminations was 0.66 eV off, which ties with the 0.67 eV of predicting none. Compounds and interface energies are unchecked. That comparison came before terminated faces were made to keep their order, and a rerun of most of those cases was no better. The calculated gap is 5.30 eV, against a measured 5.47 (as quoted by Baumann and Nemanich, Journal of Applied Physics 83, 2072, 1998). So these values are this method's, and aren't known to be a real contact's.", "properties": {}}, "notes": ["every interface is clean and at 0 K; the search lets the outer 3 to 4 Å of each crystal mix, which for a reactive metal can take up most or all of the contact, as that may be only 11 Å thick", "the search is short and can miss the lowest arrangement, and the barriers have no image lowering or band bending", "the k-mesh is shifted to leave out the zone's centre, so states at a band's very edge aren't sampled; a negative barrier means that the Fermi level lies in the band, and its size is rough", "VASP supplied the band edges' small steps from the k-mesh to the true extrema, and the spin–orbit shift", "each face has one terminating atom for each of its outer atoms, and the search favoured arrangements that keep that layer on it under the contact"], "electron_barrier_eV": 3.62, "hole_barrier_eV": 1.68, "hse06_band_gap_eV": 5.3, "interface_energy_J_per_m2": 2.81, "interface_energy_with_no_reservoir_J_per_m2": 2.81, "values_are": "means over the cells", "cells_without_a_result": 0, "barrier_standard_error_eV": 0.37, "barrier_standard_error_is": "from the 0.52 eV by which such a contact's cells usually scatter", "chemical_potentials_against_the_elements_eV": {"C": 0.0, "Rh": 0.0}, "cells": [{"contact_face": "(100)", "contact_strains_percent": [4.8, -1.2], "area_angstrom2": 44.8, "formula": "C150O20Rh39", "electron_barrier_eV": 3.58, "hole_barrier_eV": 1.72, "interface_energy_J_per_m2": 3.03, "rough_electron_barriers_at_the_semiconductors_upper_and_lower_faces_from_the_field_in_its_middle_eV": [3.38, 3.77], "k_mesh": [4, 4, 1], "largest_force_eV_per_angstrom": 0.185, "relaxation_settled": true, "thickest_mixed_layer_angstrom": 0.0, "contact_atoms": 39, "contact_atoms_over_3.6_angstrom_from_the_semiconductors": 30, "structure_from_the_learned_potential": {"lattice_angstrom": [[-5.035, 3.561, 0.0], [-2.518, -7.121, 0.0], [0.738, 2.749, 34.353]], "species": ["Rh", "Rh", "Rh", "Rh", "Rh", "Rh", "Rh", "Rh", "Rh", "Rh", "O", "O", "O", "O", "O", "O", "O", "O", "O", "O", "C", "C", "C", "C", "C", "C", "C", "C", "C", "C", "C", "C", "C", "C", "C", "C", "C", "C", "C", "C", "C", "C", "C", "C", "C", "C", "C", "C", "C", "C", "C", "C", "C", "C", "C", "C", "C", "C", "C", "C", "C", "C", "C", "C", "C", "C", "C", "C", "C", "C", "C", "C", "C", "C", "C", "C", "C", "C", "C", "C", "C", "C", "C", "C", "C", "C", "C", "C", "C", "C", "C", "C", "C", "C", "C", "C", "C", "C", "C", "C", "C", "C", "C", "C", "C", "C", "C", "C", "C", "C", "C", "C", "C", "C", "C", "C", "C", "C", "C", "C", "C", "C", "C", "C", "C", "C", "C", "C", "C", "C", "C", "C", "C", "C", "C", "C", "C", "C", "C", "C", "C", "C", "C", "C", "C", "C", "C", "C", "C", "C", "C", "C", "C", "C", "C", "C", "C", "C", "C", "C", "C", "C", "C", "C", "C", "C", "C", "C", "C", "C", "O", "O", "O", "O", "O", "O", "O", "O", "O", "O", "Rh", "Rh", "Rh", "Rh", "Rh", "Rh", "Rh", "Rh", "Rh", "Rh", "Rh", "Rh", "Rh", "Rh", "Rh", "Rh", "Rh", "Rh", "Rh", "Rh", "Rh", "Rh", "Rh", "Rh", "Rh", "Rh", "Rh", "Rh", "Rh"], "cartesian_positions_angstrom": [[-0.586, -0.721, -13.906], [-3.194, -1.933, -13.9], [-4.443, -5.518, -13.844], [-1.856, -4.262, -13.841], [-4.415, 0.453, -13.834], [-5.663, -3.11, -13.788], [-3.712, 2.105, -12.078], [-5.1, -1.2, -12.082], [-2.663, -6.064, -12.078], [-3.631, -3.733, -12.07], [-3.889, -2.077, -10.796], [-4.922, 2.977, -10.785], [-2.244, -0.686, -10.773], [-1.54, -1.964, -10.777], [-5.074, -4.011, -10.674], [-6.258, -2.196, -10.684], [-2.477, -3.82, -10.523], [-3.826, -5.954, -10.534], [-3.571, 0.989, -10.483], [-5.239, -0.086, -10.48], [-4.993, 2.595, -9.462], [-3.82, -1.698, -9.471], [-5.027, -4.49, -9.393], [-6.307, -1.732, -9.393], [-1.276, -1.758, -9.378], [-2.505, -0.901, -9.376], [-3.759, -5.323, -9.362], [-2.537, -4.458, -9.355], [-3.742, 1.738, -9.357], [-5.072, -0.84, -9.356], [-3.79, -2.664, -8.214], [-7.538, -3.557, -8.214], [-5.034, -3.544, -8.194], [-6.292, -2.686, -8.197], [-2.519, 0.029, -8.172], [-1.271, -2.687, -8.174], [-3.769, -6.246, -8.165], [-2.53, -3.548, -8.152], [-3.779, 0.88, -8.135], [-5.051, 0.017, -8.132], [-3.785, -1.768, -6.934], [-5.029, 2.671, -6.933], [-2.516, -0.893, -6.924], [-1.257, -1.774, -6.921], [-5.033, -4.45, -6.921], [-6.302, -1.779, -6.922], [-2.527, -4.444, -6.897], [-3.774, 1.781, -6.903], [-3.772, -5.346, -6.91], [-5.048, -0.886, -6.902], [-3.777, -2.663, -5.671], [-6.298, -2.671, -5.667], [-7.557, -3.556, -5.667], [-5.032, -3.554, -5.669], [-2.52, 0.003, -5.663], [-2.522, -3.557, -5.649], [-1.261, -2.671, -5.659], [-3.778, 0.893, -5.65], [-5.037, -0.001, -5.647], [-1.261, 0.893, -5.658], [-6.294, -1.78, -4.404], [-2.513, -0.889, -4.407], [-5.034, 2.671, -4.407], [-2.52, -4.455, -4.4], [-3.772, -1.776, -4.406], [-5.034, -0.892, -4.398], [-5.041, -4.448, -4.409], [-1.256, -1.779, -4.403], [-3.779, 1.779, -4.398], [-3.783, -5.34, -4.4], [-2.518, 0.0, -3.147], [-3.777, -2.67, -3.147], [-5.036, -3.561, -3.147], [-3.777, 0.89, -3.147], [0.0, 0.0, -3.147], [-1.259, -2.67, -3.147], [-2.518, -3.561, -3.147], [-1.259, 0.89, -3.147], [-5.036, 0.0, -3.147], [-6.294, -2.67, -3.147], [-3.777, -5.341, -1.888], [-2.518, -0.89, -1.888], [-3.777, -1.78, -1.888], [-5.036, -4.451, -1.888], [-6.294, -1.78, -1.888], [-5.036, 2.67, -1.888], [-1.259, -1.78, -1.888], [-2.518, -4.451, -1.888], [-3.777, 1.78, -1.888], [-5.036, -0.89, -1.888], [-2.518, -3.561, -0.629], [-1.259, 0.89, -0.629], [-2.518, 0.0, -0.629], [-3.777, -2.67, -0.629], [-5.036, 0.0, -0.629], [-6.294, -2.67, -0.629], [0.0, 0.0, -0.629], [-1.259, -2.67, -0.629], [-5.036, -3.561, -0.629], [-3.777, 0.89, -0.629], [-1.259, -1.78, 0.629], [-2.518, -4.451, 0.629], [-3.777, -5.341, 0.629], [-2.518, -0.89, 0.629], [-3.777, 1.78, 0.629], [-5.036, -0.89, 0.629], [-6.294, -1.78, 0.629], [-5.036, 2.67, 0.629], [-3.777, -1.78, 0.629], [-5.036, -4.451, 0.629], [0.0, 0.0, 1.888], [-1.259, -2.67, 1.888], [-2.518, -3.561, 1.888], [-1.259, 0.89, 1.888], [-5.036, -3.561, 1.888], [-3.777, 0.89, 1.888], [-5.036, 0.0, 1.888], [-6.294, -2.67, 1.888], [-2.518, 0.0, 1.888], [-3.777, -2.67, 1.888], [-6.294, -1.78, 3.147], [-5.036, 2.67, 3.147], [-1.259, -1.78, 3.147], [-2.518, -4.451, 3.147], [-3.777, -1.78, 3.147], [-5.036, -4.451, 3.147], [-3.777, 1.78, 3.147], [-5.036, -0.89, 3.147], [-3.777, -5.341, 3.147], [-2.518, -0.89, 3.147], [-1.264, -2.672, 4.374], [-5.038, 0.0, 4.392], [-3.772, 0.89, 4.399], [-2.53, -3.563, 4.401], [-2.516, 0.005, 4.413], [-3.78, -2.671, 4.416], [-5.036, -3.562, 4.413], [-1.254, 0.885, 4.41], [-6.297, -2.672, 4.416], [-2.506, -7.124, 4.42], [-1.257, -1.773, 5.603], [-5.043, -0.909, 5.643], [-3.759, 1.763, 5.666], [-2.538, -4.453, 5.659], [-2.505, -0.898, 5.67], [-5.038, -4.439, 5.675], [-3.785, -5.352, 5.668], [-3.777, -1.766, 5.68], [-6.313, -1.778, 5.68], [-5.02, 2.667, 5.682], [-1.242, -2.666, 6.772], [-5.055, 0.006, 6.828], [-2.543, -3.525, 6.885], [-3.754, 0.824, 6.91], [-5.057, -3.512, 6.952], [-1.26, 0.856, 6.94], [-3.785, -2.652, 6.953], [-2.472, -0.057, 6.969], [-6.316, -2.633, 6.985], [-7.536, -3.555, 6.993], [-1.083, -1.924, 8.033], [-3.723, 1.725, 8.103], [-2.651, -4.428, 8.098], [-5.06, -4.467, 8.122], [-3.832, -5.315, 8.123], [-5.407, -0.552, 8.178], [-4.958, 2.554, 8.206], [-6.438, -1.638, 8.241], [-2.294, -1.094, 8.291], [-3.525, -1.901, 8.304], [-4.416, -1.078, 8.887], [-5.858, 0.566, 8.921], [-3.589, 0.964, 9.207], [-5.149, -3.845, 9.315], [-3.808, -5.911, 9.332], [-2.715, -3.868, 9.435], [-3.366, -2.644, 9.501], [-6.464, -2.056, 9.526], [-4.908, 2.891, 9.567], [-2.138, -0.723, 9.589], [-4.391, -4.754, 10.884], [-4.273, 1.507, 10.932], [-5.585, -2.067, 11.29], [-3.027, -0.993, 11.294], [-0.476, 0.246, 11.389], [-4.92, -0.319, 12.946], [-3.693, -2.77, 12.95], [-2.416, -5.023, 12.985], [-1.133, -1.622, 12.99], [-6.097, -3.95, 12.995], [-2.423, 0.824, 13.012], [-5.563, -2.143, 14.856], [-4.283, -4.517, 14.872], [-0.521, 0.238, 14.851], [-4.296, 1.43, 14.863], [-3.055, -0.971, 14.86], [-1.77, -3.321, 14.875], [-6.185, -3.914, 16.742], [-2.391, 0.804, 16.747], [-1.143, -1.537, 16.747], [-4.933, -0.362, 16.709], [-3.67, -2.725, 16.764], [-2.428, -5.112, 16.743], [-4.293, 1.415, 18.584], [-3.067, -0.957, 18.611], [-1.749, -3.321, 18.602], [-5.555, -2.136, 18.594], [-4.309, -4.52, 18.652], [-0.514, 0.234, 18.657]]}, "structure_relaxed_in_r2scan": {"lattice_angstrom": [[-5.035, 3.561, 0.0], [-2.518, -7.121, 0.0], [0.688, 2.784, 34.312]], "species": ["Rh", "Rh", "Rh", "Rh", "Rh", "Rh", "Rh", "Rh", "Rh", "Rh", "O", "O", "O", "O", "O", "O", "O", "O", "O", "O", "C", "C", "C", "C", "C", "C", "C", "C", "C", "C", "C", "C", "C", "C", "C", "C", "C", "C", "C", "C", "C", "C", "C", "C", "C", "C", "C", "C", "C", "C", "C", "C", "C", "C", "C", "C", "C", "C", "C", "C", "C", "C", "C", "C", "C", "C", "C", "C", "C", "C", "C", "C", "C", "C", "C", "C", "C", "C", "C", "C", "C", "C", "C", "C", "C", "C", "C", "C", "C", "C", "C", "C", "C", "C", "C", "C", "C", "C", "C", "C", "C", "C", "C", "C", "C", "C", "C", "C", "C", "C", "C", "C", "C", "C", "C", "C", "C", "C", "C", "C", "C", "C", "C", "C", "C", "C", "C", "C", "C", "C", "C", "C", "C", "C", "C", "C", "C", "C", "C", "C", "C", "C", "C", "C", "C", "C", "C", "C", "C", "C", "C", "C", "C", "C", "C", "C", "C", "C", "C", "C", "C", "C", "C", "C", "C", "C", "C", "C", "C", "C", "O", "O", "O", "O", "O", "O", "O", "O", "O", "O", "Rh", "Rh", "Rh", "Rh", "Rh", "Rh", "Rh", "Rh", "Rh", "Rh", "Rh", "Rh", "Rh", "Rh", "Rh", "Rh", "Rh", "Rh", "Rh", "Rh", "Rh", "Rh", "Rh", "Rh", "Rh", "Rh", "Rh", "Rh", "Rh"], "cartesian_positions_angstrom": [[-0.64, -0.721, -13.905], [-3.135, -1.915, -13.896], [-4.428, -5.482, -13.884], [-1.868, -4.275, -13.886], [-4.42, 0.461, -13.864], [-5.658, -3.11, -13.82], [-3.724, 2.14, -12.103], [-5.092, -1.22, -12.112], [-2.66, -6.044, -12.082], [-3.632, -3.723, -12.074], [-3.898, -2.094, -10.798], [-4.913, 3.003, -10.78], [-2.226, -0.696, -10.807], [-1.541, -1.966, -10.811], [-5.068, -3.997, -10.66], [-6.263, -2.219, -10.668], [-2.479, -3.805, -10.507], [-3.82, -5.97, -10.519], [-3.576, 0.996, -10.499], [-5.236, -0.095, -10.49], [-4.998, 2.601, -9.462], [-3.813, -1.708, -9.469], [-5.027, -4.479, -9.396], [-6.305, -1.749, -9.4], [-1.274, -1.764, -9.396], [-2.5, -0.907, -9.397], [-3.762, -5.338, -9.36], [-2.534, -4.452, -9.357], [-3.745, 1.729, -9.361], [-5.066, -0.837, -9.362], [-3.792, -2.666, -8.214], [-7.536, -3.56, -8.214], [-5.036, -3.543, -8.194], [-6.292, -2.686, -8.196], [-2.512, 0.025, -8.19], [-1.269, -2.693, -8.189], [-3.762, -6.242, -8.16], [-2.534, -3.549, -8.158], [-3.772, 0.877, -8.135], [-5.044, 0.015, -8.135], [-3.781, -1.773, -6.937], [-5.031, 2.668, -6.938], [-2.516, -0.891, -6.937], [-1.259, -1.777, -6.936], [-5.034, -4.449, -6.923], [-6.296, -1.78, -6.925], [-2.522, -4.446, -6.907], [-3.773, 1.784, -6.907], [-3.773, -5.344, -6.909], [-5.039, -0.89, -6.907], [-3.778, -2.668, -5.671], [-6.296, -2.671, -5.668], [-7.553, -3.559, -5.672], [-5.035, -3.559, -5.667], [-2.519, -0.002, -5.666], [-2.518, -3.558, -5.657], [-1.26, -2.666, -5.666], [-3.776, 0.892, -5.656], [-5.038, 0.0, -5.656], [-1.261, 0.889, -5.659], [-6.295, -1.779, -4.405], [-2.519, -0.892, -4.407], [-5.034, 2.672, -4.41], [-2.519, -4.45, -4.403], [-3.778, -1.778, -4.408], [-5.037, -0.889, -4.403], [-5.037, -4.451, -4.406], [-1.258, -1.777, -4.406], [-3.777, 1.78, -4.402], [-3.777, -5.341, -4.403], [-2.518, 0.0, -3.147], [-3.777, -2.67, -3.147], [-5.036, -3.561, -3.147], [-3.777, 0.89, -3.147], [0.0, 0.0, -3.147], [-1.259, -2.67, -3.147], [-2.518, -3.561, -3.147], [-1.259, 0.89, -3.147], [-5.036, 0.0, -3.147], [-6.294, -2.67, -3.147], [-3.777, -5.341, -1.888], [-2.518, -0.89, -1.888], [-3.777, -1.78, -1.888], [-5.036, -4.451, -1.888], [-6.294, -1.78, -1.888], [-5.036, 2.67, -1.888], [-1.259, -1.78, -1.888], [-2.518, -4.451, -1.888], [-3.777, 1.78, -1.888], [-5.036, -0.89, -1.888], [-2.518, -3.561, -0.629], [-1.259, 0.89, -0.629], [-2.518, 0.0, -0.629], [-3.777, -2.67, -0.629], [-5.036, 0.0, -0.629], [-6.294, -2.67, -0.629], [0.0, 0.0, -0.629], [-1.259, -2.67, -0.629], [-5.036, -3.561, -0.629], [-3.777, 0.89, -0.629], [-1.259, -1.78, 0.629], [-2.518, -4.451, 0.629], [-3.777, -5.341, 0.629], [-2.518, -0.89, 0.629], [-3.777, 1.78, 0.629], [-5.036, -0.89, 0.629], [-6.294, -1.78, 0.629], [-5.036, 2.67, 0.629], [-3.777, -1.78, 0.629], [-5.036, -4.451, 0.629], [0.0, 0.0, 1.888], [-1.259, -2.67, 1.888], [-2.518, -3.561, 1.888], [-1.259, 0.89, 1.888], [-5.036, -3.561, 1.888], [-3.777, 0.89, 1.888], [-5.036, 0.0, 1.888], [-6.294, -2.67, 1.888], [-2.518, 0.0, 1.888], [-3.777, -2.67, 1.888], [-6.294, -1.78, 3.147], [-5.036, 2.67, 3.147], [-1.259, -1.78, 3.147], [-2.518, -4.451, 3.147], [-3.777, -1.78, 3.147], [-5.036, -4.451, 3.147], [-3.777, 1.78, 3.147], [-5.036, -0.89, 3.147], [-3.777, -5.341, 3.147], [-2.518, -0.89, 3.147], [-1.256, -2.666, 4.38], [-5.036, -0.004, 4.394], [-3.775, 0.89, 4.401], [-2.52, -3.561, 4.402], [-2.52, 0.003, 4.413], [-3.775, -2.673, 4.415], [-5.035, -3.559, 4.409], [-1.261, 0.888, 4.413], [-6.297, -2.67, 4.414], [-2.511, -7.119, 4.417], [-1.257, -1.767, 5.61], [-5.038, -0.903, 5.653], [-3.762, 1.767, 5.663], [-2.534, -4.453, 5.66], [-2.509, -0.895, 5.674], [-5.039, -4.439, 5.67], [-3.783, -5.347, 5.675], [-3.777, -1.769, 5.681], [-6.306, -1.776, 5.68], [-5.02, 2.671, 5.681], [-1.246, -2.665, 6.782], [-5.054, 0.01, 6.842], [-2.545, -3.53, 6.889], [-3.752, 0.828, 6.904], [-5.052, -3.517, 6.938], [-1.259, 0.859, 6.954], [-3.782, -2.65, 6.955], [-2.472, -0.053, 6.975], [-6.309, -2.636, 6.978], [-7.535, -3.552, 6.989], [-1.086, -1.924, 8.037], [-3.726, 1.717, 8.105], [-2.654, -4.424, 8.11], [-5.072, -4.457, 8.108], [-3.833, -5.319, 8.145], [-5.398, -0.552, 8.191], [-4.965, 2.565, 8.198], [-6.44, -1.641, 8.234], [-2.297, -1.076, 8.289], [-3.516, -1.906, 8.314], [-4.419, -1.094, 8.912], [-5.844, 0.583, 8.935], [-3.6, 0.985, 9.216], [-5.144, -3.801, 9.263], [-3.852, -5.855, 9.384], [-2.715, -3.876, 9.441], [-3.305, -2.636, 9.507], [-6.486, -2.087, 9.505], [-4.907, 2.909, 9.534], [-2.141, -0.717, 9.59], [-4.466, -4.614, 10.922], [-4.283, 1.514, 10.955], [-5.612, -1.996, 11.275], [-3.133, -0.93, 11.287], [-0.556, 0.291, 11.273], [-4.993, -0.29, 12.968], [-3.719, -2.708, 12.946], [-2.461, -5.018, 12.988], [-1.181, -1.549, 12.979], [-6.215, -3.891, 12.979], [-2.434, 0.875, 12.997], [-5.617, -2.099, 14.859], [-4.347, -4.47, 14.829], [-0.578, 0.282, 14.861], [-4.34, 1.477, 14.839], [-3.094, -0.914, 14.851], [-1.833, -3.269, 14.846], [-6.226, -3.874, 16.713], [-2.458, 0.859, 16.726], [-1.204, -1.495, 16.723], [-4.982, -0.311, 16.684], [-3.721, -2.677, 16.73], [-2.468, -5.062, 16.718], [-4.348, 1.462, 18.55], [-3.122, -0.903, 18.569], [-1.79, -3.289, 18.558], [-5.612, -2.094, 18.558], [-4.372, -4.46, 18.583], [-0.556, 0.274, 18.604]]}}, {"contact_face": "(311)", "contact_strains_percent": [-0.1, -6.3], "area_angstrom2": 44.8, "formula": "C160O20Rh43", "electron_barrier_eV": 3.66, "hole_barrier_eV": 1.64, "interface_energy_J_per_m2": 2.59, "k_mesh": [6, 4, 1], "largest_force_eV_per_angstrom": 0.185, "relaxation_settled": true, "thickest_mixed_layer_angstrom": 0.0, "contact_atoms": 43, "contact_atoms_over_3.6_angstrom_from_the_semiconductors": 36, "structure_from_the_learned_potential": {"lattice_angstrom": [[2.518, 3.561, 0.0], [-7.553, 7.121, 0.0], [-0.055, 1.553, 36.126]], "species": ["Rh", "Rh", "Rh", "Rh", "Rh", "Rh", "Rh", "Rh", "Rh", "Rh", "Rh", "Rh", "O", "O", "O", "O", "O", "O", "O", "O", "O", "O", "C", "C", "C", "C", "C", "C", "C", "C", "C", "C", "C", "C", "C", "C", "C", "C", "C", "C", "C", "C", "C", "C", "C", "C", "C", "C", "C", "C", "C", "C", "C", "C", "C", "C", "C", "C", "C", "C", "C", "C", "C", "C", "C", "C", "C", "C", "C", "C", "C", "C", "C", "C", "C", "C", "C", "C", "C", "C", "C", "C", "C", "C", "C", "C", "C", "C", "C", "C", "C", "C", "C", "C", "C", "C", "C", "C", "C", "C", "C", "C", "C", "C", "C", "C", "C", "C", "C", "C", "C", "C", "C", "C", "C", "C", "C", "C", "C", "C", "C", "C", "C", "C", "C", "C", "C", "C", "C", "C", "C", "C", "C", "C", "C", "C", "C", "C", "C", "C", "C", "C", "C", "C", "C", "C", "C", "C", "C", "C", "C", "C", "C", "C", "C", "C", "C", "C", "C", "C", "C", "C", "C", "C", "C", "C", "C", "C", "C", "C", "C", "C", "C", "C", "C", "C", "C", "C", "C", "C", "C", "C", "O", "O", "O", "O", "O", "O", "O", "O", "O", "O", "Rh", "Rh", "Rh", "Rh", "Rh", "Rh", "Rh", "Rh", "Rh", "Rh", "Rh", "Rh", "Rh", "Rh", "Rh", "Rh", "Rh", "Rh", "Rh", "Rh", "Rh", "Rh", "Rh", "Rh", "Rh", "Rh", "Rh", "Rh", "Rh", "Rh", "Rh"], "cartesian_positions_angstrom": [[-4.612, 5.444, -14.559], [-4.629, 9.868, -14.517], [-2.125, 4.509, -14.46], [0.378, 3.618, -14.435], [-5.239, 7.678, -13.418], [-2.723, 6.863, -13.409], [-0.197, 1.354, -13.33], [-0.308, 5.85, -13.288], [-3.437, 4.792, -12.178], [-0.937, 3.548, -12.159], [-3.396, 9.083, -12.169], [1.675, 2.723, -12.043], [-1.084, 1.778, -11.004], [-2.734, 6.246, -10.959], [-5.124, 6.591, -10.72], [-6.138, 8.508, -10.676], [0.336, 3.566, -10.544], [-3.852, 8.197, -10.498], [-4.932, 10.524, -10.467], [-4.077, 4.369, -10.398], [-1.876, 4.008, -10.231], [-0.62, 5.777, -10.134], [-1.048, 1.973, -9.58], [-2.723, 6.035, -9.548], [-2.199, 2.889, -9.451], [-1.563, 5.127, -9.444], [-5.101, 6.15, -9.424], [0.161, 2.781, -9.424], [-6.213, 8.992, -9.4], [-3.924, 5.223, -9.37], [-3.81, 8.881, -9.347], [-4.984, 9.818, -9.33], [1.32, 4.522, -8.242], [-2.57, 7.051, -8.225], [-5.052, 7.115, -8.2], [0.059, 3.655, -8.194], [-6.268, 8.028, -8.189], [-3.793, 7.964, -8.161], [-3.825, 4.364, -8.152], [0.028, 0.053, -8.154], [-1.259, 4.47, -8.117], [-2.508, 3.547, -8.119], [-1.224, 1.822, -6.953], [-2.547, 6.194, -6.941], [-5.048, 6.211, -6.929], [0.033, 2.717, -6.936], [-6.273, 8.932, -6.928], [-2.507, 2.666, -6.906], [-3.803, 5.3, -6.918], [-1.26, 5.354, -6.905], [-5.022, 9.816, -6.907], [-3.782, 8.889, -6.913], [1.279, 4.47, -5.679], [-2.531, 7.11, -5.673], [-5.038, 7.12, -5.67], [0.017, 3.583, -5.67], [-6.286, 8.023, -5.67], [-2.512, 3.56, -5.655], [-1.255, 4.458, -5.656], [-3.786, 4.435, -5.663], [-3.782, 8.007, -5.66], [-7.543, 7.136, -5.658], [-1.254, 1.788, -4.41], [-2.52, 6.225, -4.411], [1.265, 1.788, -4.406], [0.005, 2.678, -4.412], [-5.038, 6.227, -4.41], [-1.256, 5.342, -4.401], [-2.514, 2.673, -4.404], [-3.78, 5.335, -4.406], [-3.779, 8.901, -4.401], [-5.032, 9.799, -4.404], [-5.036, 7.121, -3.147], [-3.777, 8.011, -3.147], [-2.518, 3.561, -3.147], [-1.259, 4.451, -3.147], [-2.518, 7.121, -3.147], [-3.777, 4.451, -3.147], [-5.036, 10.682, -3.147], [-6.294, 8.011, -3.147], [0.0, 3.561, -3.147], [1.259, 4.451, -3.147], [-3.777, 8.902, -1.888], [-5.036, 6.231, -1.888], [-1.259, 5.341, -1.888], [-2.518, 2.67, -1.888], [-3.777, 5.341, -1.888], [-2.518, 6.231, -1.888], [1.259, 1.78, -1.888], [-5.036, 9.792, -1.888], [-1.259, 1.78, -1.888], [0.0, 2.67, -1.888], [-5.036, 7.121, -0.629], [-3.777, 8.011, -0.629], [-2.518, 3.561, -0.629], [-1.259, 4.451, -0.629], [-2.518, 7.121, -0.629], [-3.777, 4.451, -0.629], [-7.553, 7.121, -0.629], [-6.294, 8.011, -0.629], [0.0, 3.561, -0.629], [1.259, 4.451, -0.629], [-3.777, 8.902, 0.629], [-5.036, 6.231, 0.629], [-1.259, 5.341, 0.629], [-2.518, 2.67, 0.629], [-3.777, 5.341, 0.629], [-2.518, 6.231, 0.629], [1.259, 1.78, 0.629], [-5.036, 9.792, 0.629], [-1.259, 1.78, 0.629], [0.0, 2.67, 0.629], [-5.036, 7.121, 1.888], [-3.777, 8.011, 1.888], [-2.518, 3.561, 1.888], [-1.259, 4.451, 1.888], [-2.518, 7.121, 1.888], [-3.777, 4.451, 1.888], [-5.036, 10.682, 1.888], [-6.294, 8.011, 1.888], [0.0, 3.561, 1.888], [1.259, 4.451, 1.888], [-3.777, 8.902, 3.147], [-5.036, 6.231, 3.147], [-1.259, 5.341, 3.147], [-2.518, 2.67, 3.147], [-3.777, 5.341, 3.147], [-2.518, 6.231, 3.147], [-6.294, 8.902, 3.147], [-5.036, 9.792, 3.147], [-1.259, 1.78, 3.147], [0.0, 2.67, 3.147], [-2.518, 3.557, 4.406], [-0.006, 3.558, 4.396], [-5.035, 7.121, 4.412], [-6.294, 8.012, 4.401], [-0.0, 0.002, 4.407], [-2.518, 7.12, 4.413], [-3.776, 8.013, 4.411], [-1.261, 4.449, 4.411], [1.252, 4.447, 4.4], [-3.775, 4.448, 4.41], [-0.007, 2.671, 5.643], [-2.525, 2.669, 5.664], [1.26, 1.781, 5.649], [-1.263, 1.775, 5.662], [-5.035, 9.792, 5.666], [-5.032, 6.23, 5.682], [-2.513, 6.23, 5.682], [-3.775, 8.902, 5.673], [-3.775, 5.34, 5.677], [-1.263, 5.339, 5.677], [-6.284, 8.011, 6.891], [-0.011, 3.555, 6.891], [1.25, 4.44, 6.918], [-2.529, 3.551, 6.919], [-3.767, 8.016, 6.924], [-7.552, 7.13, 6.925], [-3.78, 4.455, 6.944], [-1.273, 4.442, 6.941], [-2.515, 7.117, 6.947], [-5.026, 7.128, 6.947], [1.261, 1.797, 8.103], [-0.008, 2.647, 8.1], [-2.532, 2.645, 8.154], [-3.765, 8.92, 8.165], [-1.276, 1.792, 8.171], [-5.022, 9.778, 8.187], [-3.778, 5.354, 8.224], [-2.519, 6.21, 8.223], [-1.261, 5.324, 8.242], [-5.034, 6.243, 8.246], [0.034, 3.49, 9.31], [-6.326, 8.069, 9.32], [-2.52, 3.509, 9.383], [1.237, 4.385, 9.376], [0.012, 0.076, 9.392], [-3.781, 8.058, 9.393], [-3.77, 4.419, 9.433], [-2.524, 7.152, 9.436], [-1.247, 4.308, 9.513], [-5.046, 7.251, 9.522], [-2.548, 2.676, 10.444], [0.1, 2.676, 10.441], [-3.788, 8.892, 10.455], [1.206, 1.79, 10.429], [-3.819, 5.013, 10.644], [-2.485, 6.553, 10.652], [1.319, 4.558, 10.827], [2.401, 3.538, 10.882], [-1.267, 4.596, 10.884], [-5.052, 6.954, 10.891], [-1.872, 3.222, 12.188], [-4.348, 8.248, 12.207], [-1.857, 7.544, 12.213], [-5.011, 10.618, 13.358], [0.033, 4.49, 13.359], [-2.527, 5.368, 13.455], [-5.055, 6.176, 13.466], [-0.614, 2.262, 14.432], [-5.698, 8.468, 14.495], [-3.144, 3.142, 14.557], [-3.17, 7.569, 14.592], [-6.389, 6.313, 15.721], [-3.839, 5.379, 15.765], [1.206, 3.655, 15.671], [-1.288, 4.51, 15.721], [0.527, 1.469, 16.883], [-4.517, 7.675, 16.92], [-1.977, 2.337, 16.892], [-1.991, 6.769, 16.925], [-0.139, 3.714, 18.082], [-5.183, 9.966, 18.061], [-2.656, 4.588, 18.091], [-5.184, 5.491, 18.075], [-0.806, 5.96, 19.258], [-0.816, 1.536, 19.264], [-3.335, 6.862, 19.24], [-5.85, 7.786, 19.246], [-3.998, 4.664, 20.425], [-1.505, 3.784, 20.471], [-3.984, 9.164, 20.387], [1.01, 2.928, 20.443]]}, "structure_relaxed_in_r2scan": {"lattice_angstrom": [[2.518, 3.561, 0.0], [-7.553, 7.121, 0.0], [0.083, 1.577, 36.143]], "species": ["Rh", "Rh", "Rh", "Rh", "Rh", "Rh", "Rh", "Rh", "Rh", "Rh", "Rh", "Rh", "O", "O", "O", "O", "O", "O", "O", "O", "O", "O", "C", "C", "C", "C", "C", "C", "C", "C", "C", "C", "C", "C", "C", "C", "C", "C", "C", "C", "C", "C", "C", "C", "C", "C", "C", "C", "C", "C", "C", "C", "C", "C", "C", "C", "C", "C", "C", "C", "C", "C", "C", "C", "C", "C", "C", "C", "C", "C", "C", "C", "C", "C", "C", "C", "C", "C", "C", "C", "C", "C", "C", "C", "C", "C", "C", "C", "C", "C", "C", "C", "C", "C", "C", "C", "C", "C", "C", "C", "C", "C", "C", "C", "C", "C", "C", "C", "C", "C", "C", "C", "C", "C", "C", "C", "C", "C", "C", "C", "C", "C", "C", "C", "C", "C", "C", "C", "C", "C", "C", "C", "C", "C", "C", "C", "C", "C", "C", "C", "C", "C", "C", "C", "C", "C", "C", "C", "C", "C", "C", "C", "C", "C", "C", "C", "C", "C", "C", "C", "C", "C", "C", "C", "C", "C", "C", "C", "C", "C", "C", "C", "C", "C", "C", "C", "C", "C", "C", "C", "C", "C", "O", "O", "O", "O", "O", "O", "O", "O", "O", "O", "Rh", "Rh", "Rh", "Rh", "Rh", "Rh", "Rh", "Rh", "Rh", "Rh", "Rh", "Rh", "Rh", "Rh", "Rh", "Rh", "Rh", "Rh", "Rh", "Rh", "Rh", "Rh", "Rh", "Rh", "Rh", "Rh", "Rh", "Rh", "Rh", "Rh", "Rh"], "cartesian_positions_angstrom": [[-4.656, 5.416, -14.595], [-4.665, 9.854, -14.565], [-2.164, 4.492, -14.5], [0.338, 3.604, -14.494], [-5.278, 7.661, -13.446], [-2.764, 6.834, -13.422], [-0.24, 1.346, -13.392], [-0.323, 5.846, -13.356], [-3.486, 4.725, -12.191], [-0.976, 3.474, -12.17], [-3.429, 9.072, -12.198], [1.61, 2.68, -12.115], [-1.074, 1.754, -10.968], [-2.763, 6.217, -10.979], [-5.147, 6.604, -10.704], [-6.144, 8.505, -10.679], [0.332, 3.56, -10.538], [-3.826, 8.182, -10.49], [-4.937, 10.505, -10.495], [-4.099, 4.348, -10.392], [-1.889, 3.997, -10.255], [-0.63, 5.768, -10.153], [-1.054, 1.975, -9.571], [-2.735, 6.021, -9.569], [-2.216, 2.889, -9.458], [-1.571, 5.113, -9.464], [-5.113, 6.168, -9.436], [0.162, 2.801, -9.423], [-6.212, 8.973, -9.422], [-3.938, 5.197, -9.376], [-3.81, 8.852, -9.357], [-4.987, 9.844, -9.36], [1.322, 4.53, -8.244], [-2.583, 7.043, -8.23], [-5.057, 7.109, -8.198], [0.062, 3.654, -8.188], [-6.271, 8.03, -8.194], [-3.803, 7.96, -8.159], [-3.839, 4.364, -8.147], [0.03, 0.055, -8.162], [-1.263, 4.466, -8.132], [-2.52, 3.543, -8.126], [-1.227, 1.825, -6.953], [-2.552, 6.187, -6.947], [-5.054, 6.208, -6.931], [0.033, 2.717, -6.934], [-6.276, 8.93, -6.932], [-2.515, 2.663, -6.909], [-3.811, 5.294, -6.912], [-1.266, 5.344, -6.911], [-5.024, 9.812, -6.917], [-3.786, 8.883, -6.914], [1.276, 4.468, -5.68], [-2.534, 7.099, -5.672], [-5.042, 7.113, -5.669], [0.014, 3.58, -5.668], [-6.288, 8.021, -5.671], [-2.519, 3.555, -5.655], [-1.26, 4.452, -5.66], [-3.793, 4.43, -5.656], [-3.784, 7.999, -5.662], [-7.544, 7.132, -5.664], [-1.252, 1.788, -4.412], [-2.525, 6.22, -4.407], [1.262, 1.785, -4.408], [0.007, 2.679, -4.409], [-5.04, 6.226, -4.406], [-1.26, 5.338, -4.404], [-2.517, 2.669, -4.402], [-3.785, 5.331, -4.404], [-3.78, 8.896, -4.406], [-5.034, 9.796, -4.406], [-5.036, 7.121, -3.147], [-3.777, 8.011, -3.147], [-2.518, 3.561, -3.147], [-1.259, 4.451, -3.147], [-2.518, 7.121, -3.147], [-3.777, 4.451, -3.147], [-5.036, 10.682, -3.147], [-6.294, 8.011, -3.147], [0.0, 3.561, -3.147], [1.259, 4.451, -3.147], [-3.777, 8.902, -1.888], [-5.036, 6.231, -1.888], [-1.259, 5.341, -1.888], [-2.518, 2.67, -1.888], [-3.777, 5.341, -1.888], [-2.518, 6.231, -1.888], [1.259, 1.78, -1.888], [-5.036, 9.792, -1.888], [-1.259, 1.78, -1.888], [0.0, 2.67, -1.888], [-5.036, 7.121, -0.629], [-3.777, 8.011, -0.629], [-2.518, 3.561, -0.629], [-1.259, 4.451, -0.629], [-2.518, 7.121, -0.629], [-3.777, 4.451, -0.629], [-7.553, 7.121, -0.629], [-6.294, 8.011, -0.629], [0.0, 3.561, -0.629], [1.259, 4.451, -0.629], [-3.777, 8.902, 0.629], [-5.036, 6.231, 0.629], [-1.259, 5.341, 0.629], [-2.518, 2.67, 0.629], [-3.777, 5.341, 0.629], [-2.518, 6.231, 0.629], [1.259, 1.78, 0.629], [-5.036, 9.792, 0.629], [-1.259, 1.78, 0.629], [0.0, 2.67, 0.629], [-5.036, 7.121, 1.888], [-3.777, 8.011, 1.888], [-2.518, 3.561, 1.888], [-1.259, 4.451, 1.888], [-2.518, 7.121, 1.888], [-3.777, 4.451, 1.888], [-5.036, 10.682, 1.888], [-6.294, 8.011, 1.888], [0.0, 3.561, 1.888], [1.259, 4.451, 1.888], [-3.777, 8.902, 3.147], [-5.036, 6.231, 3.147], [-1.259, 5.341, 3.147], [-2.518, 2.67, 3.147], [-3.777, 5.341, 3.147], [-2.518, 6.231, 3.147], [-6.294, 8.902, 3.147], [-5.036, 9.792, 3.147], [-1.259, 1.78, 3.147], [0.0, 2.67, 3.147], [-2.521, 3.559, 4.405], [-0.004, 3.559, 4.4], [-5.034, 7.122, 4.411], [-6.293, 8.011, 4.4], [-0.0, 0.002, 4.406], [-2.519, 7.122, 4.41], [-3.776, 8.013, 4.406], [-1.263, 4.451, 4.411], [1.255, 4.449, 4.405], [-3.778, 4.452, 4.41], [-0.004, 2.668, 5.647], [-2.526, 2.67, 5.663], [1.261, 1.778, 5.648], [-1.265, 1.78, 5.662], [-5.033, 9.789, 5.664], [-5.032, 6.231, 5.679], [-2.519, 6.232, 5.675], [-3.772, 8.901, 5.664], [-3.778, 5.341, 5.674], [-1.267, 5.341, 5.678], [-6.287, 8.013, 6.897], [-0.013, 3.557, 6.892], [1.25, 4.442, 6.922], [-2.531, 3.555, 6.918], [-3.77, 8.022, 6.924], [-7.551, 7.129, 6.925], [-3.783, 4.456, 6.937], [-1.272, 4.441, 6.944], [-2.517, 7.122, 6.938], [-5.027, 7.133, 6.946], [1.261, 1.793, 8.11], [-0.004, 2.653, 8.106], [-2.536, 2.648, 8.155], [-3.766, 8.931, 8.158], [-1.276, 1.791, 8.18], [-5.025, 9.786, 8.197], [-3.78, 5.362, 8.208], [-2.521, 6.217, 8.212], [-1.264, 5.326, 8.24], [-5.034, 6.25, 8.243], [0.031, 3.497, 9.324], [-6.326, 8.073, 9.343], [-2.527, 3.508, 9.38], [1.239, 4.389, 9.4], [0.012, 0.077, 9.419], [-3.779, 8.075, 9.386], [-3.774, 4.432, 9.415], [-2.531, 7.148, 9.429], [-1.257, 4.317, 9.508], [-5.037, 7.255, 9.524], [-2.547, 2.694, 10.447], [0.082, 2.676, 10.44], [-3.791, 8.92, 10.434], [1.22, 1.8, 10.435], [-3.842, 5.041, 10.613], [-2.468, 6.55, 10.635], [1.31, 4.564, 10.859], [2.382, 3.568, 10.964], [-1.282, 4.625, 10.869], [-5.029, 6.965, 10.902], [-1.752, 3.204, 12.178], [-4.258, 8.265, 12.199], [-1.75, 7.534, 12.192], [-4.934, 10.609, 13.315], [0.108, 4.473, 13.382], [-2.421, 5.333, 13.421], [-4.953, 6.149, 13.415], [-0.52, 2.241, 14.453], [-5.611, 8.443, 14.471], [-3.051, 3.122, 14.561], [-3.081, 7.554, 14.574], [-6.291, 6.288, 15.687], [-3.753, 5.37, 15.742], [1.307, 3.623, 15.668], [-1.201, 4.495, 15.715], [0.616, 1.451, 16.858], [-4.429, 7.668, 16.898], [-1.887, 2.323, 16.891], [-1.905, 6.765, 16.906], [-0.041, 3.703, 18.07], [-5.093, 9.959, 18.042], [-2.559, 4.583, 18.059], [-5.091, 5.482, 18.061], [-0.721, 5.967, 19.236], [-0.722, 1.536, 19.246], [-3.239, 6.853, 19.227], [-5.754, 7.778, 19.211], [-3.913, 4.676, 20.404], [-1.406, 3.795, 20.435], [-3.9, 9.161, 20.372], [1.123, 2.93, 20.408]]}}], "run_times": ["structure search with the learned potential PET-MAD, 6 runs (117 to 245 atoms): 615 to 2,103 s each on 16 vCPUs (AMD EPYC).", "r²SCAN relaxation in our DFT code, 2 runs (209 to 223 atoms): 805 to 1,636 s each on 16 vCPUs (Intel Xeon).", "r²SCAN single point in our DFT code, 2 runs (209 to 223 atoms): 937 to 2,406 s each on 16 vCPUs (Intel Xeon)."]}